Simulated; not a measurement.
{"formula": "TbTmS2Br2", "space_group": "Pmm2", "property": "refractive index and optical absorption", "method": {"name": "r²SCAN+rVV10 by independent particles, moved to HSE06's gap, without excitons, local fields, phonons or spin–orbit coupling", "program": "our DFT code", "known_error": "We have no test with 4f electrons held in the core, and in our tests on 54 other crystals with direct gaps over 1.2 eV, it missed the refractive index measured below the gap by 3% on average."}, "notes": ["Local fields would lower the index and the absorption most for light polarised perpendicular to its layers. In our tests on four layered semiconductors, that index less the one within the layers was 0.2 to 0.6 too high, so a large birefringence may be half the real one, and a small one many times too small or of the wrong sign. The 4f electrons of Tb and Tm are held in the core, so every transition from or to them is missing, and the real crystal can absorb light below these onsets.", "The onsets share the error of HSE06's gap. In our tests on six semiconductors with 4f electrons in the core, HSE06's gap was narrower than the measured one, mostly an edge of absorption, by 0.35 eV on average and by up to 0.6.", "The remaining notes are on the crystal's structure and ground state.", "Tb and Tm are calculated as trivalent, with their 4f electrons held in the core, so those moments and levels are left out. Their PAW files are pslibrary's, regenerated with an added f projector that was set by agreement with VASP.", "Tm's empty 4f level may really lie below the conduction band, and narrow the gap.", "The gap in r²SCAN+rVV10 is usually too narrow, unless a real 4f level lies inside it."], "caution": "The crystal's structure or ground state is in some doubt; see the notes after the results.", "structure": {"cell": {"a": 4.022, "b": 5.329, "c": 8.005}, "sites": [["Tb", "1a", 0, 0, 0], ["Tm", "1d", 0.5, 0.5, 0.2807], ["S", "1b", 0, 0.5, 0.0561], ["S", "1c", 0.5, 0, 0.2339], ["Br", "1b", 0, 0.5, 0.5183], ["Br", "1c", 0.5, 0, 0.7549]], "relaxed_in": "r²SCAN+rVV10", "starting_structure": "a calculated one from the Open Quantum Materials Database"}, "values": {"refractive_index_at_long_wavelengths": 2.12, "electronic_permittivity": 4.5, "refractive_index_at_589_nm": 2.2, "refractive_index_at_589_nm_by_polarisation": {"along a": 2.22, "along b": 2.27, "along c": 2.12}, "birefringence_at_long_wavelengths": 0.115, "birefringence_at_589_nm": 0.151, "abbe_number": 18, "onset_of_direct_absorption_at_1_per_μm_eV": 4.26, "onset_above_band_gap_eV": 0.51, "onset_of_direct_absorption_at_10_per_μm_eV": 4.38, "direct_absorption_at_589_nm_per_μm": 0, "efficiency_of_an_ideal_solar_cell_0.5_μm_thick_by_direct_absorption_percent": 0.0}, "ground_state": {"method": "r²SCAN+rVV10", "program": "our DFT code", "energy_above_hull_meV_per_atom": 11, "magnetic_order_without_4f_moments": "none"}, "notes_on_the_results": {"notes": ["Every transition is moved up by 0.61 eV, which makes the least direct gap 3.75 eV, as in HSE06. That is also its band gap.", "The transition across r²SCAN+rVV10's least direct gap, at Γ, is forbidden or nearly so: its Kane energy 2|p|²/m is under 0.01 eV. The first transition at that point whose mean Kane energy is 1 eV or more lies 0.56 eV higher.", "Direct absorption that is under 1 per μm, but can still matter in a thick piece, begins at the least direct gap of 3.75 eV.", "Some polarisation reaches 1 per μm at 4.25 eV, and at 4.34 eV all of them do, a spread of 0.09 eV. By axis, it is first reached at 4.25 eV along a, 4.30 eV along b and 4.34 eV along c.", "Up to 11 eV, the mean ε₂, smoothed by 0.1 eV, has peaks of 6.2 at 5.1 eV, 5.7 at 6.6 eV and 6.8 at 8.5 eV.", "The remaining notes are on the crystal's structure and ground state.", "The crystal's relaxation moved far from the starting structure."]}, "run_times": {"this_property": ["Our DFT code, HSE06 single point with band energies (6 atoms, 32 k-points, bands at 1 k-point): 22 s on 16 vCPUs (Intel Xeon).", "Our DFT code, r²SCAN+rVV10 single point with independent-particle optics (6 atoms, 108 k-points, 65 bands, k·p interpolation between the k-points): 63 s on 4 vCPUs (Intel Xeon).", "Our DFT code, r²SCAN+rVV10 single point with independent-particle optics (6 atoms, 108 k-points, 1 k-point for the optics, 24 empty bands): 32 s on 4 vCPUs (Intel Xeon).", "Together these used 12 vCPU-minutes."]}}